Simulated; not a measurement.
{"formula": "SrPdCu4", "space_group": "F-43m", "property": "Bader charges", "method": {"name": "r²SCAN, with Bader's analysis of the density", "program": "our DFT code", "known_error": "In our tests on over 100 crystals, our DFT code's and VASP's mean charges of an element differed by 0.01 e in the median, and by about 0.3 e at most, in perchlorates, where our DFT code's match a calculation with all the electrons."}, "notes": ["A Bader charge is not an oxidation state: in a salt it's usually smaller, and in an alloy it also counts how the atoms share the space.", "Our own script averages the atoms' charges, and gives any maximum of the density on a bond between two like atoms of a non-metal or metalloid to those atoms.", "Electrons between the atoms, as in an electride, count as an atom's unless the density has a maximum there."], "structure": {"cell": {"a": 7.172}, "sites": [["Sr", "4a", 0, 0, 0], ["Pd", "4c", 0.25, 0.25, 0.25], ["Cu", "16e", 0.6235, 0.6235, 0.6235]], "relaxed_in": "r²SCAN", "starting_structure": "a calculated one from the Alexandria database"}, "values": {"mean_charges_e": {"Sr": 1.28, "Pd": -0.59, "Cu": -0.17}, "mean_basin_volumes_Å3": {"Sr": 15.4, "Pd": 20.6, "Cu": 14.1}}, "ground_state": {"method": "r²SCAN", "program": "our DFT code", "energy_above_hull_meV_per_atom": 120, "magnetic_order": "none"}, "run_times": {"this_property": ["Our DFT code, r²SCAN single point with Bader charges (6 atoms, 1,024 k-points): 17 s on 4 vCPUs (Intel Xeon)."]}}